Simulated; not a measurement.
{"formula": "Na3Sn2ClF6", "space_group": "R-3c", "property": "the gap in a hybrid whose share of exact exchange follows the crystal's screening", "method": {"name": "a dielectric-dependent hybrid, starting from the crystal as relaxed in r²SCAN", "program": "dft", "run_in": "DD-r²SCANH with spin–orbit coupling", "in_general": "DD-r²SCANH is r²SCAN with a share 1/ε∞ of exact exchange at every range. Elements beyond Ni bring spin–orbit coupling, except beside some lanthanides. Zero-point motion, narrowing wide gaps by up to 1 eV, is omitted. Allowing for both, over 39 solids (Riemelmoser et al., 2026, Nat. Commun. 17, 8323) its mean error was 0.1 eV for gaps under 4.5 eV and 0.4 above. HSE06 rivals it only below 2 eV. The DFT code gives the permittivity and the levels, and our own scripts find the band edges among them.", "caveats": ["This hybrid has no fitted number, but its authors chose r²SCAN as its base by agreement with measured band gaps, and this crystal may have been among those compared."]}, "notes": ["The DFT code calculated the crystal as relaxed in r²SCAN, with no atom moved, in the dielectric-dependent hybrid DD-r²SCANH, which here is r²SCAN with 34.9% exact exchange at every range."], "structure": {"cell": {"a": 5.722, "c": 42.993}, "sites": [["Na", "6b", 0, 0, 0], ["Na", "12c", 0, 0, 0.1844], ["Sn", "12c", 0, 0, 0.1081], ["Cl", "6a", 0, 0, 0.25], ["F", "36f", 0.0434, 0.418, 0.3069]], "relaxed_in": "r²SCAN", "starting_structure": "a calculated one from the Materials Cloud three-dimensional crystals database, as copied in the data set Massive Atomic Diversity"}, "values": {"band_gap_by_DD-r²SCANH_in_eV": 5.81, "excess_of_the_least_direct_gap_over_the_band_gap_by_DD-r²SCANH_in_eV": 0.25, "electronic_permittivity_by_r²SCAN": 2.86}, "notes_on_the_results": {"notes": ["That share is the inverse of the electronic permittivity, which by perturbation theory in r²SCAN is 2.86, the mean of the principal values 2.45, 3.07 and 3.07.", "Band gap in DD-r²SCANH, with spin–orbit coupling: 5.81 eV, indirect, from the zone-boundary point k = (0, 0.5, 1) to a point near k = (0.33, 0.34, 0.01). The least direct gap is 6.06 eV, at a point near k = (0.27, 0.37, 0.93). Without the coupling the band gap is 5.83 eV. Here k is in the reciprocal axes of the conventional cell."]}, "run_times": {"this_calculation": ["r²SCAN DFPT permittivity and Born charges with their ground state (24 atoms, 32 k-points, further k-points of its own for the field's response): 22 s on 16 vCPUs (AMD EPYC).", "r²SCAN-based global hybrid single point with band energies (24 atoms, 16 k-points, bands at 4 k-points): 65 s on 16 vCPUs (AMD EPYC).", "r²SCAN+SOC single point with band energies (24 atoms, 16 k-points, with a search for the band edges over many further k-points): 26 s on 16 vCPUs (Intel Xeon).", "r²SCAN-based global hybrid+SOC single point with band energies (24 atoms, 16 k-points, bands at 3 k-points): 4.5 min on 32 vCPUs (AMD EPYC).", "Together these used 2.9 vCPU-hours."]}}